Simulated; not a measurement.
{"formula": "Co3SnC", "space_group": "Pm-3m", "property": "magnetocrystalline anisotropy and orbital moments", "method": {"name": "r²SCAN with spin–orbit coupling, by second variation with a local stand-in for r²SCAN's exchange–correlation kernel in the spins' response", "program": "dft", "known_error": "We haven't tested its orbital moments against measurements."}, "notes": ["Orbital moments are means over a site's atoms, within atomic spheres, in second variation, and positive where parallel to the atom's spin.", "The finest k-mesh has 686 points, with 44 empty bands and a smearing of 0.1 eV.", "The remaining notes are on the crystal's structure and ground state.", "r²SCAN puts the magnetic metals Cr, Fe and Co too low in energy beside many of their compounds, so one that has been made can seem unstable, most of all where that element is among its competing phases. r²SCAN puts grey tin, the reference for Sn, about 0.1 eV per atom too far below white tin, the metal (against the real difference in Mehl et al., arXiv:2010.07168). So a metal's formation energy can be about 0.1 eV too high for each Sn atom, as our fit to measured intermetallics also finds, with a wide scatter. That changes its energy above the hull only where elemental Sn is a competing phase.", "r²SCAN can give a metal moments that are too large, or that the real one lacks, and can choose the wrong order."], "structure": {"cell": {"a": 3.825}, "sites": [["Co", "3c", 0, 0.5, 0.5], ["Sn", "1a", 0, 0, 0], ["C", "1b", 0.5, 0.5, 0.5]], "relaxed_in": "r²SCAN", "starting_structure": "a calculated one from the Materials Project"}, "values": {"anisotropy_constant_MJ_per_m3": null, "spin_magnetisation_T": 0.6, "orbital_moments_μB": {"spins along a": {"Co": 0.011}}}, "ground_state": {"method": "r²SCAN", "program": "dft", "energy_above_hull_meV_per_atom": 148, "magnetic_order": "ferromagnetic"}, "notes_on_the_results": {"notes": ["Spin–orbit coupling is added to the collinear state by second variation. In r²SCAN the spin moments within atomic spheres are Co 0.97, C 0.05 μB.", "The crystal and its order are cubic, so to second order in the coupling no direction is favoured. The fourth-order constant that is left isn't calculated. In a metal it is usually some hundredths of a MJ/m³, but can be much more where an atom has a large orbital moment."]}, "run_times": {"this_property": ["r²SCAN single point with force-theorem magnetic anisotropy (5 atoms, 686 k-points, spin-polarised): 23 s on 4 vCPUs (AMD EPYC)."]}}